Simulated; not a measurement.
{"formula": "Hf2N2Se", "space_group": "P6_3/mmc", "property": "point defect", "of": {"defect": "interstitial Se"}, "method": {"name": "HSE06 supercell at one k-point, with the atoms held where r²SCAN left them after a search in PBEsol, and corrected for its size", "program": "VASP 6.6.1, with our DFT code for the band gap and the permittivities, and pydefect 0.10.1 for the correction"}, "notes": ["Charges from +4 to −2 were calculated, in a supercell of 70 atoms whose images lie 9.6 Å apart. There, at one mean-value k-point, away from Γ, VASP relaxed 32 defect structures with PBEsol, and then, with r²SCAN, the best at each charge that the defect held. A relaxation stops, often at its first step in the second functional, once it is predicted to gain under 4 meV more in the first or 8 meV in the second, and that gain is counted. One that runs out of steps may have up to 50 meV left. The size correction (after Kumagai and Oba) uses a static permittivity of 18 to 28 by axis.", "Only its likeliest places were calculated, so a lower one may have been missed. Only the nearest neighbours are listed, so longer bonds may be left out."], "structure": {"cell": {"a": 3.616, "c": 13.185}, "sites": [["Hf", "4f", "1/3", "2/3", 0.0981], ["N", "4f", "1/3", "2/3", 0.5659], ["Se", "2b", 0, 0, 0.25]], "relaxed_in": "r²SCAN", "starting_structure": "a calculated one from the Open Quantum Materials Database"}, "values": {"host_band_gap_eV": 1.47, "stable_charges": [2, 0], "further_charges_may_be_stable": true, "transition_levels": [{"charges": "+2/0", "above_valence_band_eV": 0.63, "below_conduction_band_eV": 0.84}]}, "ground_state": {"method": "r²SCAN", "program": "our DFT code", "energy_above_hull_meV_per_atom": 0, "magnetic_order": "none"}, "notes_on_the_results": {"notes": ["VASP then ran HSE06 on four of the defect's structures and on the perfect cell, with the atoms held. Those are the states that were stable in r²SCAN or might become so, and the hybrid hasn't tested any other charge. The valence-band top is the perfect cell's highest level, moved by r²SCAN's step from its k-point to the true top, and the gap of 1.5 eV is HSE06's by our DFT code. These values leave out spin–orbit coupling, which narrows the ground state's gap by 0.04 eV.", "As the Fermi level rises through the gap, the defect's charge goes from +2 to 0. (+2/0) lies 0.63 eV above the valence-band top and 0.84 eV below the conduction-band bottom. It takes more than one electron at once, but there the charge +1 lies 0.08 eV higher, so near that a negative U isn't shown. No negative state was found to be stable in the gap.", "Counting from the valence-band top, the study from r²SCAN's energies, in the same gap, has (+2/0) at 0.66 eV.", "At a charge of 0, it has 2 Se at 2.26 to 2.70 Å and 2 Hf at 2.58 Å, and one Se atom has moved 1.2 Å away from it. At a charge of +2, it has 3 Se at 2.47 Å and 2 Hf at 2.48 Å.", "The remaining notes are on the crystal's structure and ground state.", "An estimate puts this formula's other structure higher. It rests on a stored DFT result in VASP's r²SCAN+rVV10, shifted by a fit to the scale of our DFT code's r²SCAN. Only the shift depends on a structure that a learned potential relaxed.", "At its size, the gap in r²SCAN is typically 20 to 40% too narrow, by our tests, and can be under half the real one."], "on_the_method": {"known_error": "This sort of defect wasn't checked systematically, but donors' levels deeper than 0.1 eV were 0.3 eV from measured ones on average, and anion vacancies' 0.5 eV."}}, "run_times": {"this_property": ["Our DFT code, r²SCAN single point (10 atoms, 98 k-points): 5 s on 4 vCPUs (AMD EPYC).", "Our DFT code, HSE06 single point with band energies (10 atoms, 128 k-points, bands at 1 k-point): 47 s on 16 vCPUs (AMD EPYC).", "Our DFT code, r²SCAN single point with band energies (10 atoms, 192 k-points, bands at 4 k-points): 5 s on 4 vCPUs (AMD EPYC).", "Our DFT code, r²SCAN DFPT Γ-point phonons, permittivity and Born charges with their ground state (10 atoms, 128 k-points, further k-points of its own for the field's response): 25 s on 16 vCPUs (AMD EPYC).", "pydefect, finite-size charge corrections, 34 runs: 2 to 3 s each on 4 vCPUs, summing to 84 s.", "Its runs, timed or not, include those on the perfect crystal, and the semilocal search for the defect's structures."]}}